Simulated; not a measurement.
{"formula": "SmMnTeO6", "space_group": "Cc", "property": "band gap", "method": {"name": "HSE06, without phonons or spin–orbit coupling, but for the values that name the coupling", "program": "our DFT code", "known_error": "In our tests on 44 magnetic insulators of 3d metals, HSE06 missed the measured gap, mostly an edge of absorption, by 0.7 eV on average, and was usually too wide."}, "notes": ["The least direct gap is taken within one spin.", "HSE06's band edges were sought on its k-mesh, at points where the ground state's bands lie at or near their edges, and where its own levels pointed to a narrower gap. So a place that symmetry doesn't fix is usually taken from those bands, and is only rough.", "Real 4f levels can lie within the gap, and absorb light below it.", "Excitations within a partly filled d shell can absorb light far below this gap.", "That is with the moments along c, and is only an estimate, since a magnet's band edges may be other states in the two methods.", "Coordinates of k are in the reciprocal axes of the conventional cell.", "The remaining notes are on the crystal's structure and ground state.", "Sm is calculated as trivalent, with its 4f electrons held in the core, so their moment and levels are left out. Its PAW file is pslibrary's, regenerated with an added f projector that was set by agreement with VASP.", "Sm's empty 4f level may really lie below the conduction band, and narrow the gap.", "VASP's runs for spin–orbit coupling didn't start from the ground state's filling of the orbitals, and with a U they may have ended in others.", "The ground state's values with spin–orbit coupling are our DFT code's without it, plus the changes that VASP finds in r²SCAN+U, since our DFT code can't add it with our PAW files that hold 4f electrons in the core.", "r²SCAN+U can choose the wrong magnetic order, or give one to a crystal that really has none."], "caution": "The crystal's structure or ground state is in some doubt; see the notes after the results.", "values": {"band_gap_eV": 2.89, "gap_type": "indirect", "valence_top_at": "Γ", "conduction_bottom_at": "near k = (0.42, 0.42, 0.33)", "least_direct_gap_eV": 3.03, "least_direct_gap_at": "near k = (0.35, 0.33, 0.48)", "band_gap_with_spin_orbit_eV": 2.89, "sizes_of_the_largest_moments_within_atomic_spheres_μB": {"Mn": 3.34}}, "structure": {"cell": {"a": 5.105, "b": 9.108, "c": 9.989, "beta": 90.96}, "sites": [["Sm", "4a", 0, 0.0014, 0], ["Mn", "4a", 0.0001, 0.3351, 0.2495], ["Te", "4a", -0.0016, 0.3335, 0.7492], ["O", "4a", 0.1289, 0.4788, 0.6319], ["O", "4a", 0.1727, 0.1804, 0.6477], ["O", "4a", 0.1795, 0.1876, 0.143], ["O", "4a", 0.2944, 0.3263, 0.8656], ["O", "4a", 0.3172, 0.3138, 0.3559], ["O", "4a", 0.358, 0.0038, 0.3503]], "relaxed_in": "r²SCAN+U (U = 1.7 eV on Mn)", "starting_structure": "a guess, made by putting other elements into another crystal's structure, and relaxing or resizing it with learned potentials"}, "ground_state": {"method": "r²SCAN+U", "program": "our DFT code", "energy_above_hull_meV_per_atom": 0, "band_gap_eV": 1.32, "band_gap_with_spin_orbit_eV": 1.32, "magnetic_order_without_4f_moments": "ferromagnetic", "kind_of_order_is_decided_in_this_method": false}, "notes_on_the_results": {"notes": ["Both edges belong to the majority spin.", "Spin–orbit coupling doesn't change the gap in VASP's r²SCAN+U on this structure, and so is taken not to change HSE06's.", "The remaining notes are on the crystal's structure and ground state.", "The magnetic order is undecided, since the lowest states are too close to rank with confidence."]}, "run_times": {"this_property": ["Our DFT code, HSE06 single point with band energies (18 atoms, 32 k-points, bands at 2 k-points, spin-polarised): 3.7 min on 16 vCPUs (Intel Xeon)."]}}